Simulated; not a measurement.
{"formula": "SiC", "space_group": "P6_3mc", "property": "point defect", "of": {"defect": "B on Si's site", "site": ["Si", "2b", "1/3", "2/3", 0.1668]}, "method": {"name": "HSE06 supercell at one k-point, with the atoms relaxed from where r²SCAN left them after a search in PBEsol, and corrected for its size, with r²SCAN's changes of energy in a larger supercell of 228 atoms", "program": "VASP 6.6.1, with our DFT code for the band gap and the permittivities, and pydefect 0.10.1 for the correction", "known_error": "Only two deep acceptors' levels were checked, which were 0.06 and 0.13 eV deeper than measured; it binds localised holes less deeply than our study in r²SCAN, by up to 2 eV in the widest gaps; those tests had no larger supercell and no relaxation in the hybrid."}, "notes": ["Only the nearest neighbours are listed, so longer bonds may be left out. An element's sites are numbered in the order in which the structure lists them.", "The remaining notes are on the crystal's structure and ground state.", "The gap in r²SCAN is typically 20 to 30% too narrow, by our tests."], "caution": "Some of these results are doubtful; see the notes after them.", "structure": {"cell": {"a": 3.078, "c": 15.106}, "sites": [["Si", "2a", 0, 0, 0], ["Si", "2b", "1/3", "2/3", 0.1668], ["Si", "2b", "1/3", "2/3", 0.8333], ["C", "2a", 0, 0, 0.3746], ["C", "2b", "1/3", "2/3", 0.0418], ["C", "2b", "1/3", "2/3", 0.7083]], "relaxed_in": "r²SCAN", "starting_structure": "a measured one from the Crystallography Open Database"}, "values": {"host_band_gap_eV": 2.92, "stable_charges": [1, 0, -1], "further_charges_may_be_stable": true, "transition_levels": [{"charges": "+1/0", "above_valence_band_eV": 0.27, "below_conduction_band_eV": 2.65}, {"charges": "0/-1", "above_valence_band_eV": 0.37, "below_conduction_band_eV": 2.54}], "capture_of_a_carrier": {"charge_before": 0, "captures": "electron", "zero_phonon_line_eV": 2.54, "relaxation_energy_eV": 1.17, "mean_phonon_energy_meV": 60, "huang_rhys_factor": 19.6, "classical_barrier_to_nonradiative_capture_eV": 0.4, "emission_peak_if_radiative_eV": 1.37, "emission_width_at_300_K_eV": 0.69}}, "measured": ["Measured on SiC (6H, P63mc): defect level above the valence band 0.73 eV (for B, deep boron acceptor, optical ionisation energy).", "Measured on SiC (6H, P63mc): defect level above the valence band 300 meV (for B, acceptor).", "Measured on SiC (6H, P63mc): defect level above the valence band 300 meV (for B, shallow acceptor).", "Measured on SiC (6H, P63mc): defect level above the valence band 0.65 eV (for B, acceptor).", "Measured on SiC (6H, P63mc): defect level above the valence band 723 meV (for B, acceptor, cubic site c1)."], "ground_state": {"method": "r²SCAN", "program": "our DFT code", "energy_above_hull_meV_per_atom": 0, "magnetic_order": "none"}, "notes_on_the_results": {"notes": ["Charges from +1 to −1 were calculated, in a supercell of 108 atoms whose images lie 9.2 Å apart. There, at one mean-value k-point, away from Γ, VASP relaxed 25 defect structures with PBEsol, and then, with r²SCAN, the best at each charge that the defect held. A relaxation stops, often at its first step in the second functional, once it is predicted to gain under 4 meV more in the first or 8 meV in the second, and that gain is counted. One that runs out of steps may have up to 50 meV left. The size correction (after Kumagai and Oba) uses a static permittivity of 9.8 to 10.2 by axis. Each of three sites of Si had its own search through the charges. The numbers here are for the site Si2, on which the defect costs least in r²SCAN, to within 0.05 eV, at a charge of 0.", "VASP then relaxed the perfect cell and four of the defect's structures in HSE06, on the same lattice. The perfect cell's atoms hardly moved. The valence-band top is the perfect cell's highest level, moved by r²SCAN's step from its k-point to the true top, and the gap of 2.9 eV is HSE06's by our DFT code.", "With r²SCAN, VASP also relaxed the states that are stable or nearly so in a larger supercell, of 228 atoms whose images lie 13.4 Å apart, and corrected them likewise. That changed their energies by +0.14 eV at 0 and −0.03 eV at −1. HSE06 wasn't run in that cell, and its energies at those charges are given the same changes. A still larger cell might move a level by up to as much again, either way.", "As the Fermi level rises through the gap, the defect's charge goes from +1 to 0, then −1. (+1/0) lies 0.27 eV above the valence-band top and 2.65 eV below the conduction-band bottom. (0/−1) lies 0.37 eV above the valence-band top and 2.54 eV below the conduction-band bottom.", "Counting from the valence-band top, the study from r²SCAN's energies, in the same gap, has (0/−1) at 0.42 eV. That study's energy at a charge of 0 isn't plain r²SCAN's, whose self-interaction tends to spread a carrier. The trapped hole's energy is taken from its orbital, as calculated in the same structure without that carrier.", "At a charge of −1, it has 4 C at 1.77 Å, where Si had 4 C at 1.89 Å. At a charge of 0, with one unpaired electron and 54% of the atoms' spin on one C, it has 3 C at 1.65 Å, where Si had 4 C at 1.89 Å, and lies 0.3 Å off the site. At a charge of +1, it has 3 C at 1.65 Å, where Si had 4 C at 1.89 Å, and lies 0.4 Å off the site.", "The defect's own relaxation in HSE06 gained 0.39 eV at +1, 0.18 eV at 0 and 0.00 eV at −1. With self-interaction taken out, the study in r²SCAN traps a hole 0.42 eV from the valence-band top, at a charge of 0. Methods can differ by half an eV or more on such a carrier, even on one structure.", "At a charge of 0 the defect can capture an electron from the conduction-band bottom, which frees 2.54 eV. The atoms then move, by 1.7 amu^½ Å in mass-weighted distance, and give 1.17 eV to phonons, so the emission peaks at 1.37 eV. Of that relaxation, 0.08 eV is the correction for the cell's size, mostly for the ions' polarisation beyond it. The motion and its forces are only those within the cell. By the forces that set off that motion, the phonons' mean energy is 60 meV, and so the Huang–Rhys factor is 20. That makes the band 0.62 eV wide at half its height in the cold, and 0.69 eV at 300 K. The two states' parabolas cross 0.40 eV up, which is the classical barrier to capture without light. Any error in HSE06's gap passes into these energies. Stiff modes rule the phonons' mean energy, so the Huang–Rhys factor is a lower bound. In our one test, HSE06 put the emission of C in GaN 0.6 eV too low.", "The levels on the other sites are only for information, and are from r²SCAN's energies in the first supercell, counted from HSE06's valence-band top. On Si1 it costs 0.02 eV less in mid-gap, and has (0/−1) at 0.18 eV, though not all of that is settled. On Si3 it costs 0.04 eV more in mid-gap, and has (0/−1) at 0.60 eV.", "No starting structure put a second hole into the first one's distortion, so a state with two may lie lower than any here, which would deepen its level or add one.", "The charge 0 is stable by only 0.05 eV, which is within this method's error, so it may not be stable at all. The larger supercell raises the level (+1/0) by 0.14 eV, or 5% of the gap. That move may be false, since the charge +1 wasn't run there and got no change. HSE06 often makes so wide a gap too narrow, by a few tenths of an eV or, in the widest, by over 2 eV, so levels may lie further from one edge or both than is given, and one just inside the true gap may be missed.", "The remaining notes are on the crystal's structure and ground state.", "One structure of this formula that might lie lower, SiC (a second form in space group R3m, with 98 atoms in its primitive cell), went uncalculated, so the energy above the hull may be too low."]}, "run_times": {"this_property": ["Our DFT code, r²SCAN single point (12 atoms, 128 k-points): 3 s on 4 vCPUs (AMD EPYC).", "Our DFT code, HSE06 single point (12 atoms, 128 k-points): 12 s on 16 vCPUs (AMD EPYC).", "Our DFT code, r²SCAN single point with band energies (12 atoms, 200 k-points, bands at 4 k-points): 6 s on 4 vCPUs (AMD EPYC).", "Our DFT code, r²SCAN DFPT Γ-point phonons, permittivity and Born charges with their ground state (12 atoms, 128 k-points, 128-point k-mesh for the density and further k-points of its own for the field's response): 23 s on 16 vCPUs (AMD EPYC).", "pydefect, finite-size charge corrections, 40 runs: 1 to 11 s each on 4 vCPUs, summing to 2.1 min.", "Its runs, timed or not, include those on the perfect crystal, and the semilocal search for the defect's structures."]}}